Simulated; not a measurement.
{"formula": "ZrZn3", "space_group": "P6_3/mmc", "property": "orbital make-up of the electronic states", "method": {"name": "r²SCAN, with Löwdin's projections of the states", "program": "our DFT code", "known_error": "In our tests on 61 crystals, our DFT code and VASP agreed within 0.05 eV on a centre and 1 point on a share nine times in ten, but another choice of orbitals often changes a share by 10 to 60% of itself, and typically moves a centre by 0.1 eV, or by 0.3 for an early metal's d and 0.7 for a metal's p."}, "notes": ["Our DFT code projects the states on free atoms' orbitals, made orthogonal by Löwdin's method, and our own script averages over energy, so counts and shares are approximate.", "A shell's centre is the mean energy of the middle 80% of its filled states, over all its element's atoms, and its marks are the means around their 10% and 90% points. Its count includes its share of the bonds, so a formally empty shell has one too.", "In our tests against measurement (in arXiv:1505.05245 and arXiv:2007.11150), r²SCAN put the d states of Zn and Cd 1.6 to 3.2 eV too high.", "Energies are from the Fermi level, and states are counted down to −17 eV. A shell may have gaps between its marks, so its centre is a mean and needn't be a level. Weight in a distant band can pull a mark far out, and the centre too.", "Densities of states are of both spins, and are converged to about 5%, except beside narrow peaks and in dips. Those at the Fermi level are averaged over about 0.1 eV, so beside a steep edge they take in its tail.", "The rest of the states lies in shells that aren't named, such as most elements' outer s, or in no orbital, as between the atoms. Most metals' empty p shells aren't projected on, so their neighbours' counts and shares take in part of that weight."], "values": {"filled_shells": {"Zr 4d": {"electrons_per_atom": 4.0, "centre_eV": -1.92, "lower_mark_eV": -5.7, "upper_mark_eV": -0.4}, "Zn 3d": {"electrons_per_atom": 9.9, "centre_eV": -7.5, "lower_mark_eV": -8.0, "upper_mark_eV": -7.0}}, "states_at_the_fermi_level_per_eV_per_atom": 0.42, "mean_states_per_eV_per_atom_in_ranges_from_the_fermi_level": {"−1.5 to 0 eV": 0.52, "−0.3 to 0 eV": 0.37, "0 to 0.3 eV": 0.38, "0 to 1.5 eV": 0.37}, "shares_at_the_fermi_level_percent": {"Zr 4d": 64, "Zn 3d": 3, "the rest": 33}, "states_at_the_fermi_level_per_eV_per_atom_of_its_element": {"Zr 4d": 1.07, "Zn 3d": 0.014}}, "structure": {"cell": {"a": 5.856, "c": 4.314}, "sites": [["Zr", "2c", "1/3", "2/3", 0.25], ["Zn", "6h", 0.8439, 0.6878, 0.25]], "relaxed_in": "r²SCAN", "starting_structure": "a calculated one from the Open Quantum Materials Database"}, "ground_state": {"method": "r²SCAN", "program": "our DFT code", "energy_above_hull_meV_per_atom": 0, "magnetic_order": "none"}, "notes_on_the_results": {"notes": ["Within 1.5 eV of the Fermi level the density of states, per eV and atom and averaged over about 0.1 eV, is highest (0.75) at −1.00 eV. It stays above half of that from −1.63 to −0.38 eV, which reaches beyond those 1.5 eV. Within 1.5 eV of the Fermi level it is lowest (0.25) at +0.70 eV.", "The remaining notes are on the crystal's structure and ground state.", "The crystal's relaxation began in space group Cmcm with 8 atoms in the primitive cell, and ended within 0.03 Å of the higher symmetry of space group P6_3/mmc."]}, "run_times": {"this_property": ["Our DFT code, r²SCAN single point with density of states (8 atoms, 392 k-points, 2,535-point k-mesh for the density of states): 18 s on 16 vCPUs (AMD EPYC)."]}}